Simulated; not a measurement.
{"formula": "C22H12MnO8", "space_group": "P-1", "property": "electric field gradients and quadrupole couplings", "method": {"name": "r²SCAN+rVV10", "program": "dft", "known_error": "In our tests on 74 crystals, none a known magnet or with a U, 83 quadrupole couplings lay typically 10% from the measured ones, but small ones can be far off, and in four salts with nearly degenerate d orbitals Fe's Mössbauer splittings were mostly 1.6 to 3 times too large."}, "notes": ["The gradients are for atoms at rest. Vzz is the tensor's principal value of largest size. A coupling is the size of eQVzz/h, for the isotope's tabulated quadrupole moment Q (Stone, IAEA, INDC(NDS)-0833, 2021). A site's number counts its element's sites in the structure's order.", "The gradients are those of the magnetic state, whose order, uneven filling of the orbitals or slight distortion can give a site a gradient or an asymmetry that the structure's symmetry forbids. Where it makes a site's atoms differ, the largest is given. An NQR line leaves out the hyperfine field of that order, which would split it.", "Our tests had no ²H. Where water or a CH₃, NH₃ or NH₄ group turns, a measured coupling is an average, and can be far smaller.", "The remaining notes are on the crystal's structure and ground state.", "Without a U, the gap in r²SCAN+rVV10 of a compound with moments on an open d shell can be several times too narrow.", "r²SCAN+rVV10 can choose the wrong magnetic order, or give one to a crystal that really has none."], "caution": "Some of these results are doubtful; see the notes after them.", "values": {"sites": {"Mn": {"Vzz_1e21_V_per_m2": -2.37, "asymmetry": 0.68, "Vzz_axis": "at 16° to its shortest bond (to O)", "isotope": "55Mn", "quadrupole_coupling_size_MHz": 18.9, "highest_NQR_line_MHz": 5.26}, "H1": {"Vzz_1e21_V_per_m2": 2.8, "asymmetry": 0.05, "isotope": "2H", "quadrupole_coupling_size_MHz": 0.193, "highest_NQR_line_MHz": 0.147}, "H2": {"Vzz_1e21_V_per_m2": 2.83, "asymmetry": 0.05, "isotope": "2H", "quadrupole_coupling_size_MHz": 0.196, "highest_NQR_line_MHz": 0.149}, "H3": {"Vzz_1e21_V_per_m2": 2.82, "asymmetry": 0.04, "isotope": "2H", "quadrupole_coupling_size_MHz": 0.195, "highest_NQR_line_MHz": 0.148}, "H4": {"Vzz_1e21_V_per_m2": 2.86, "asymmetry": 0.08, "isotope": "2H", "quadrupole_coupling_size_MHz": 0.197, "highest_NQR_line_MHz": 0.152}, "H5": {"Vzz_1e21_V_per_m2": 2.89, "asymmetry": 0.07, "isotope": "2H", "quadrupole_coupling_size_MHz": 0.199, "highest_NQR_line_MHz": 0.153}, "H6": {"Vzz_1e21_V_per_m2": 2.46, "asymmetry": 0.13, "isotope": "2H", "quadrupole_coupling_size_MHz": 0.17, "highest_NQR_line_MHz": 0.133}, "C1": {"Vzz_1e21_V_per_m2": 2.96, "asymmetry": 0.17}, "C2": {"Vzz_1e21_V_per_m2": 1.92, "asymmetry": 0.84}, "C3": {"Vzz_1e21_V_per_m2": 3.31, "asymmetry": 0.1}, "C4": {"Vzz_1e21_V_per_m2": 3.5, "asymmetry": 0.14}, "C5": {"Vzz_1e21_V_per_m2": 3.68, "asymmetry": 0.84}, "C6": {"Vzz_1e21_V_per_m2": 3.03, "asymmetry": 0.34}, "C7": {"Vzz_1e21_V_per_m2": 2.66, "asymmetry": 0.18}, "C8": {"Vzz_1e21_V_per_m2": 2.36, "asymmetry": 0.31}, "C9": {"Vzz_1e21_V_per_m2": 2.61, "asymmetry": 0.02}, "C10": {"Vzz_1e21_V_per_m2": 3.91, "asymmetry": 0.43}, "C11": {"Vzz_1e21_V_per_m2": 2.26, "asymmetry": 0.43}, "O1": {"Vzz_1e21_V_per_m2": -14.2, "asymmetry": 0.46, "isotope": "17O", "quadrupole_coupling_size_MHz": 8.82, "highest_NQR_line_MHz": 2.55}, "O2": {"Vzz_1e21_V_per_m2": -13.5, "asymmetry": 0.39, "isotope": "17O", "quadrupole_coupling_size_MHz": 8.34, "highest_NQR_line_MHz": 2.43}, "O3": {"Vzz_1e21_V_per_m2": -13.7, "asymmetry": 0.62, "isotope": "17O", "quadrupole_coupling_size_MHz": 8.47, "highest_NQR_line_MHz": 2.39}, "O4": {"Vzz_1e21_V_per_m2": 12.4, "asymmetry": 0.15, "isotope": "17O", "quadrupole_coupling_size_MHz": 7.7, "highest_NQR_line_MHz": 2.3}}}, "structure": {"cell": {"a": 4.599, "b": 9.6, "c": 9.86, "alpha": 76.11, "beta": 80.51, "gamma": 79.32}, "sites": [["Mn", "1a", 0, 0, 0], ["H", "2i", 0.0697, 0.8255, 0.7488], ["H", "2i", 0.1698, 0.6371, 0.3081], ["H", "2i", 0.2987, 0.5943, 0.8848], ["H", "2i", 0.319, 0.2012, 0.6223], ["H", "2i", 0.4038, 0.4039, 0.4457], ["H", "2i", 0.4856, 0.2357, 1.0117], ["C", "2i", 0.0105, 0.7254, 0.7373], ["C", "2i", 0.0749, 0.4643, 0.7983], ["C", "2i", 0.1183, 0.5347, 0.2975], ["C", "2i", 0.1432, 0.5952, 0.813], ["C", "2i", 0.1985, 0.3259, 0.8856], ["C", "2i", 0.1925, 0.2718, 0.355], ["C", "2i", 0.2475, 0.4042, 0.3744], ["C", "2i", 0.3493, 0.1328, 0.4278], ["C", "2i", 0.4042, 0.1144, 0.5667], ["C", "2i", 0.4269, 0.0273, 0.2086], ["C", "2i", 0.4496, 0.0151, 0.3614], ["O", "2i", 0.1009, 0.2119, 0.8951], ["O", "2i", 0.2387, 0.9661, 0.1776], ["O", "2i", 0.3882, 0.9015, 0.8801], ["O", "2i", 0.4171, 0.3337, 0.9519]], "relaxed_in": "r²SCAN+rVV10", "starting_structure": "a measured one from the Crystallography Open Database"}, "ground_state": {"method": "r²SCAN+rVV10", "program": "dft", "energy_above_hull_meV_per_atom": 188, "magnetic_order": "antiferromagnetic"}, "notes_on_the_results": {"notes": ["By Löwdin's projections, Mn's d orbitals hold 5.20 electrons, and dxy + dx²−y² − (dxz + dyz)/2 − dz² is −0.03, with z along the axis of Vzz. These counts move charge from anions to cations, so they compare only between sites with like neighbours, and to about 0.03 electron. A positive imbalance makes Vzz more positive, but uneven p orbitals, which aren't counted, often outweigh it.", "Where the asymmetry is near 1, Vzz's sign and axis say little.", "The remaining notes are on the crystal's structure and ground state.", "Its volume ends 9% smaller than in the measured structure from which it began."]}, "run_times": {"this_property": ["r²SCAN+rVV10 single point with electric field gradients (86 atoms, 48 k-points, spin-polarised): 99 s on 16 vCPUs (AMD EPYC).", "r²SCAN+rVV10 single point (86 atoms, 48 k-points, spin-polarised): 2.0 min on 16 vCPUs (AMD EPYC).", "Together these used 58 vCPU-minutes."]}}